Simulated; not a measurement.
{"series": "dissociative adsorption, as the site's atoms change (reaction: SiH₃Cl(g) → SiH₂Cl* + H*; crystal: Ge; face: (001)-2×1; cover of the other sites: none; site: neighbouring atoms of two dimers in one row)", "what_changes": "the site's atoms", "about": "These values are gathered from the members' own records, and the series may have further members that aren't given here. A pair of members is compared in the methods that have both. The methods disagree on it if two put it in opposite orders, each by more than any stated margin, and it's otherwise too close to tell if one is within that margin. Signs are counted likewise. A percentage is null where the mean size is within the margin. Agreement between methods doesn't show that they're right.", "quantities": [{"quantity": "the barrier from the lowest earlier minimum on the surface to the saddle, in eV", "methods_and_checks": ["Plane-wave PAW DFT on slabs in the DFT code, with no zero-point terms. A learned potential proposed the structures, r²SCAN+rVV10 converged them, and any other method is a single point on those. This sort of step missed our check against measurements. Against 3 measured activation energies of hydrides' and HCl's sticking on Si(001) and Ge(001), with zero-point terms added and the lowest of our mechanisms for each, r²SCAN+rVV10 was off by 0.33 eV on average (98% of their mean size), and too low in each. On the same structures the error was 0.26 eV (77%) in HSE06-D3(BJ), 0.21 eV (62%) in rev-vdW-DF2, 0.19 eV (57%) in RPBE. An apparent activation energy of sticking is only a rough measure of the saddle's energy from the gas. RPBE has no dispersion term, so can put a state that dispersion binds, as it does a large adsorbed molecule, far too high. The methods' agreement is therefore also counted without it."], "members": [{"member": "at neighbouring atoms of two dimers in one row (bare Ge and bare Ge)", "r²SCAN+rVV10": 0.48, "HSE06-D3(BJ)": 0.61, "rev-vdW-DF2": 0.51, "RPBE": 0.36}, {"member": "at neighbouring atoms of two dimers in one row (bare Ge and bare Sn)", "r²SCAN+rVV10": 0.63, "HSE06-D3(BJ)": 0.78, "rev-vdW-DF2": 0.66, "RPBE": 0.5}], "agreement": {"margin": 0.03, "all methods but RPBE": {"on_each_member's_sign": {"agree": 2, "disagree": 0}, "on_each_pair's_order": {"agree": 1, "disagree": 0}}, "all methods": {"on_each_member's_sign": {"agree": 2, "disagree": 0}, "on_each_pair's_order": {"agree": 1, "disagree": 0}}, "HSE06-D3(BJ) against r²SCAN+rVV10": {"on_each_member's_sign": {"agree": 2, "disagree": 0}, "on_each_pair's_order": {"agree": 1, "disagree": 0}, "mean_difference": 0.14, "mean_absolute_difference_as_percent_of_the_mean_size": 25.2, "mean_absolute_difference_in_changes_between_members_as_percent_of_their_mean_size": 13.3}, "rev-vdW-DF2 against r²SCAN+rVV10": {"on_each_member's_sign": {"agree": 2, "disagree": 0}, "on_each_pair's_order": {"agree": 1, "disagree": 0}, "mean_difference": 0.03, "mean_absolute_difference_as_percent_of_the_mean_size": 5.4, "mean_absolute_difference_in_changes_between_members_as_percent_of_their_mean_size": 0.0}, "RPBE against r²SCAN+rVV10": {"on_each_member's_sign": {"agree": 2, "disagree": 0}, "on_each_pair's_order": {"agree": 1, "disagree": 0}, "mean_difference": -0.125, "mean_absolute_difference_as_percent_of_the_mean_size": 22.5, "mean_absolute_difference_in_changes_between_members_as_percent_of_their_mean_size": 6.7}}}, {"quantity": "the largest rise on the whole way from the reactants to the products, any desorption included, in eV", "methods_and_checks": ["Plane-wave PAW DFT on slabs in the DFT code, with no zero-point terms. A learned potential proposed the structures, r²SCAN+rVV10 converged them, and any other method is a single point on those. This sort of step missed our check against measurements. Against 3 measured activation energies of hydrides' and HCl's sticking on Si(001) and Ge(001), with zero-point terms added and the lowest of our mechanisms for each, r²SCAN+rVV10 was off by 0.33 eV on average (98% of their mean size), and too low in each. On the same structures the error was 0.26 eV (77%) in HSE06-D3(BJ), 0.21 eV (62%) in rev-vdW-DF2, 0.19 eV (57%) in RPBE. An apparent activation energy of sticking is only a rough measure of the saddle's energy from the gas. RPBE has no dispersion term, so can put a state that dispersion binds, as it does a large adsorbed molecule, far too high. The methods' agreement is therefore also counted without it."], "members": [{"member": "at neighbouring atoms of two dimers in one row (bare Ge and bare Ge)", "r²SCAN+rVV10": 0.48, "HSE06-D3(BJ)": 0.61, "rev-vdW-DF2": 0.51, "RPBE": 0.61}, {"member": "at neighbouring atoms of two dimers in one row (bare Ge and bare Sn)", "r²SCAN+rVV10": 0.63, "HSE06-D3(BJ)": 0.78, "rev-vdW-DF2": 0.66, "RPBE": 0.78}], "agreement": {"margin": 0.03, "all methods but RPBE": {"on_each_member's_sign": {"agree": 2, "disagree": 0}, "on_each_pair's_order": {"agree": 1, "disagree": 0}}, "all methods": {"on_each_member's_sign": {"agree": 2, "disagree": 0}, "on_each_pair's_order": {"agree": 1, "disagree": 0}}, "HSE06-D3(BJ) against r²SCAN+rVV10": {"on_each_member's_sign": {"agree": 2, "disagree": 0}, "on_each_pair's_order": {"agree": 1, "disagree": 0}, "mean_difference": 0.14, "mean_absolute_difference_as_percent_of_the_mean_size": 25.2, "mean_absolute_difference_in_changes_between_members_as_percent_of_their_mean_size": 13.3}, "rev-vdW-DF2 against r²SCAN+rVV10": {"on_each_member's_sign": {"agree": 2, "disagree": 0}, "on_each_pair's_order": {"agree": 1, "disagree": 0}, "mean_difference": 0.03, "mean_absolute_difference_as_percent_of_the_mean_size": 5.4, "mean_absolute_difference_in_changes_between_members_as_percent_of_their_mean_size": 0.0}, "RPBE against r²SCAN+rVV10": {"on_each_member's_sign": {"agree": 2, "disagree": 0}, "on_each_pair's_order": {"agree": 1, "disagree": 0}, "mean_difference": 0.14, "mean_absolute_difference_as_percent_of_the_mean_size": 25.2, "mean_absolute_difference_in_changes_between_members_as_percent_of_their_mean_size": 13.3}}}, {"quantity": "the saddle's energy from the gas, in eV", "methods_and_checks": ["Plane-wave PAW DFT on slabs in the DFT code, with no zero-point terms. A learned potential proposed the structures, r²SCAN+rVV10 converged them, and any other method is a single point on those. This sort of step missed our check against measurements. Against 3 measured activation energies of hydrides' and HCl's sticking on Si(001) and Ge(001), with zero-point terms added and the lowest of our mechanisms for each, r²SCAN+rVV10 was off by 0.33 eV on average (98% of their mean size), and too low in each. On the same structures the error was 0.26 eV (77%) in HSE06-D3(BJ), 0.21 eV (62%) in rev-vdW-DF2, 0.19 eV (57%) in RPBE. An apparent activation energy of sticking is only a rough measure of the saddle's energy from the gas. RPBE has no dispersion term, so can put a state that dispersion binds, as it does a large adsorbed molecule, far too high. The methods' agreement is therefore also counted without it."], "members": [{"member": "at neighbouring atoms of two dimers in one row (bare Ge and bare Ge)", "r²SCAN+rVV10": 0.09, "HSE06-D3(BJ)": 0.07, "rev-vdW-DF2": 0.18, "RPBE": 0.61}, {"member": "at neighbouring atoms of two dimers in one row (bare Ge and bare Sn)", "r²SCAN+rVV10": 0.24, "HSE06-D3(BJ)": 0.23, "rev-vdW-DF2": 0.33, "RPBE": 0.78}], "agreement": {"margin": 0.03, "all methods but RPBE": {"on_each_member's_sign": {"agree": 2, "disagree": 0}, "on_each_pair's_order": {"agree": 1, "disagree": 0}}, "all methods": {"on_each_member's_sign": {"agree": 2, "disagree": 0}, "on_each_pair's_order": {"agree": 1, "disagree": 0}}, "HSE06-D3(BJ) against r²SCAN+rVV10": {"on_each_member's_sign": {"agree": 2, "disagree": 0}, "on_each_pair's_order": {"agree": 1, "disagree": 0}, "mean_difference": -0.015, "mean_absolute_difference_as_percent_of_the_mean_size": 9.1, "mean_absolute_difference_in_changes_between_members_as_percent_of_their_mean_size": 6.7}, "rev-vdW-DF2 against r²SCAN+rVV10": {"on_each_member's_sign": {"agree": 2, "disagree": 0}, "on_each_pair's_order": {"agree": 1, "disagree": 0}, "mean_difference": 0.09, "mean_absolute_difference_as_percent_of_the_mean_size": 54.5, "mean_absolute_difference_in_changes_between_members_as_percent_of_their_mean_size": 0.0}, "RPBE against r²SCAN+rVV10": {"on_each_member's_sign": {"agree": 2, "disagree": 0}, "on_each_pair's_order": {"agree": 1, "disagree": 0}, "mean_difference": 0.53, "mean_absolute_difference_as_percent_of_the_mean_size": 321.2, "mean_absolute_difference_in_changes_between_members_as_percent_of_their_mean_size": 13.3}}}, {"quantity": "the adsorption energy, in eV", "methods_and_checks": ["Plane-wave PAW DFT on slabs in the DFT code, with no zero-point terms. A learned potential proposed the structures, r²SCAN+rVV10 converged them, and any other method is a single point on those. This sort of step missed our check against measurements. Against 3 measured activation energies of hydrides' and HCl's sticking on Si(001) and Ge(001), with zero-point terms added and the lowest of our mechanisms for each, r²SCAN+rVV10 was off by 0.33 eV on average (98% of their mean size), and too low in each. On the same structures the error was 0.26 eV (77%) in HSE06-D3(BJ), 0.21 eV (62%) in rev-vdW-DF2, 0.19 eV (57%) in RPBE. An apparent activation energy of sticking is only a rough measure of the saddle's energy from the gas. RPBE has no dispersion term, so can put a state that dispersion binds, as it does a large adsorbed molecule, far too high. The methods' agreement is therefore also counted without it."], "members": [{"member": "at neighbouring atoms of two dimers in one row (bare Ge and bare Ge)", "r²SCAN+rVV10": -0.4, "HSE06-D3(BJ)": -0.54, "rev-vdW-DF2": -0.33, "RPBE": 0.26}, {"member": "at neighbouring atoms of two dimers in one row (bare Ge and bare Sn)", "r²SCAN+rVV10": -0.39, "HSE06-D3(BJ)": -0.55, "rev-vdW-DF2": -0.32, "RPBE": 0.28}], "agreement": {"margin": 0.03, "all methods but RPBE": {"on_each_member's_sign": {"agree": 2, "disagree": 0}, "on_each_pair's_order": {"agree": 0, "disagree": 0, "too_close_to_tell": 1}}, "all methods": {"on_each_member's_sign": {"agree": 0, "disagree": 2}, "on_each_pair's_order": {"agree": 0, "disagree": 0, "too_close_to_tell": 1}}, "HSE06-D3(BJ) against r²SCAN+rVV10": {"on_each_member's_sign": {"agree": 2, "disagree": 0}, "on_each_pair's_order": {"agree": 0, "disagree": 0, "too_close_to_tell": 1}, "mean_difference": -0.15, "mean_absolute_difference_as_percent_of_the_mean_size": 38.0, "mean_absolute_difference_in_changes_between_members_as_percent_of_their_mean_size": null}, "rev-vdW-DF2 against r²SCAN+rVV10": {"on_each_member's_sign": {"agree": 2, "disagree": 0}, "on_each_pair's_order": {"agree": 0, "disagree": 0, "too_close_to_tell": 1}, "mean_difference": 0.07, "mean_absolute_difference_as_percent_of_the_mean_size": 17.7, "mean_absolute_difference_in_changes_between_members_as_percent_of_their_mean_size": null}, "RPBE against r²SCAN+rVV10": {"on_each_member's_sign": {"agree": 0, "disagree": 2}, "on_each_pair's_order": {"agree": 0, "disagree": 0, "too_close_to_tell": 1}, "mean_difference": 0.665, "mean_absolute_difference_as_percent_of_the_mean_size": 168.4, "mean_absolute_difference_in_changes_between_members_as_percent_of_their_mean_size": null}}}, {"quantity": "the reaction energy, in eV", "methods_and_checks": ["Plane-wave PAW DFT on slabs in the DFT code, with no zero-point terms. A learned potential proposed the structures, r²SCAN+rVV10 converged them, and any other method is a single point on those. This sort of step missed our check against measurements. Against 3 measured activation energies of hydrides' and HCl's sticking on Si(001) and Ge(001), with zero-point terms added and the lowest of our mechanisms for each, r²SCAN+rVV10 was off by 0.33 eV on average (98% of their mean size), and too low in each. On the same structures the error was 0.26 eV (77%) in HSE06-D3(BJ), 0.21 eV (62%) in rev-vdW-DF2, 0.19 eV (57%) in RPBE. An apparent activation energy of sticking is only a rough measure of the saddle's energy from the gas. RPBE has no dispersion term, so can put a state that dispersion binds, as it does a large adsorbed molecule, far too high. The methods' agreement is therefore also counted without it."], "members": [{"member": "at neighbouring atoms of two dimers in one row (bare Ge and bare Ge)", "r²SCAN+rVV10": -1.44, "HSE06-D3(BJ)": -1.5, "rev-vdW-DF2": -1.09, "RPBE": -0.58}, {"member": "at neighbouring atoms of two dimers in one row (bare Ge and bare Sn)", "note": "In RPBE another of its products lies lower.", "r²SCAN+rVV10": -1.04, "HSE06-D3(BJ)": -1.12, "rev-vdW-DF2": -0.74, "RPBE": -0.21}], "agreement": {"margin": 0.03, "all methods but RPBE": {"on_each_member's_sign": {"agree": 2, "disagree": 0}, "on_each_pair's_order": {"agree": 1, "disagree": 0}}, "all methods": {"on_each_member's_sign": {"agree": 2, "disagree": 0}, "on_each_pair's_order": {"agree": 1, "disagree": 0}}, "HSE06-D3(BJ) against r²SCAN+rVV10": {"on_each_member's_sign": {"agree": 2, "disagree": 0}, "on_each_pair's_order": {"agree": 1, "disagree": 0}, "mean_difference": -0.07, "mean_absolute_difference_as_percent_of_the_mean_size": 5.6, "mean_absolute_difference_in_changes_between_members_as_percent_of_their_mean_size": 5.0}, "rev-vdW-DF2 against r²SCAN+rVV10": {"on_each_member's_sign": {"agree": 2, "disagree": 0}, "on_each_pair's_order": {"agree": 1, "disagree": 0}, "mean_difference": 0.325, "mean_absolute_difference_as_percent_of_the_mean_size": 26.2, "mean_absolute_difference_in_changes_between_members_as_percent_of_their_mean_size": 12.5}, "RPBE against r²SCAN+rVV10": {"on_each_member's_sign": {"agree": 2, "disagree": 0}, "on_each_pair's_order": {"agree": 1, "disagree": 0}, "mean_difference": 0.845, "mean_absolute_difference_as_percent_of_the_mean_size": 68.1, "mean_absolute_difference_in_changes_between_members_as_percent_of_their_mean_size": 7.5}}}]}